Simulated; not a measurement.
{"formula": "Y2Ru3", "space_group": "Cmce", "property": "Mössbauer parameters", "of": {"nucleus": "99Ru"}, "method": {"name": "r²SCAN", "program": "dft", "known_error": "In our tests its isomer shifts missed 11 measured ones by 0.06 mm/s on average, of a range of 1.9."}, "notes": ["The parameters are for atoms at rest. Velocities are for the γ ray of 89.4 keV. The coupling is eQVzz, for the excited level's tabulated quadrupole moment Q of +231 mb (Stone, IAEA, INDC(NDS)-0833, 2021). A site's number counts its element's sites in the structure's order.", "The isomer shift is against Ru metal, from the density at the nucleus by a straight line that is fitted to the measured shifts of 11 sites. Four of those are complex ions, which we calculated in salts of our own choice. We haven't compared this nucleus's calculated couplings with measured ones.", "Where the asymmetry is near 1, the signs and Vzz's axis say little."], "structure": {"cell": {"a": 5.868, "b": 9.54, "c": 7.139}, "sites": [["Y", "8f", 0, 0.1673, 0.4016], ["Ru", "4a", 0, 0, 0], ["Ru", "8e", 0.25, 0.4209, 0.25]], "relaxed_in": "r²SCAN", "starting_structure": "a calculated one from the Alexandria database"}, "values": {"sites": {"Ru1": {"isomer_shift_mm_per_s": 0.34, "quadrupole_coupling_mm_per_s": -0.36, "Vzz_1e21_V_per_m2": -4.58, "asymmetry": 0.65, "Vzz_axis": "at 81° to its shortest bond (to Ru)"}, "Ru2": {"isomer_shift_mm_per_s": 0.18, "quadrupole_coupling_mm_per_s": -0.71, "Vzz_1e21_V_per_m2": -9.2, "asymmetry": 0.82, "Vzz_axis": "at 70° to its shortest bond (to Ru)"}}, "mean_isomer_shift_mm_per_s": 0.23}, "ground_state": {"method": "r²SCAN", "program": "dft", "energy_above_hull_meV_per_atom": 61, "magnetic_order": "none"}, "notes_on_the_results": {"notes": ["By Löwdin's projections, Ru1's d orbitals hold 7.26 electrons, and dxy + dx²−y² − (dxz + dyz)/2 − dz² is −0.31, with z along the axis of Vzz; Ru2's d orbitals hold 7.45 electrons, and dxy + dx²−y² − (dxz + dyz)/2 − dz² is −0.05, with z along the axis of Vzz. These counts move charge from anions to cations, so they compare only between sites with like neighbours, and to about 0.03 electron. A positive imbalance makes Vzz more positive, but uneven p orbitals, which aren't counted, often outweigh it."]}, "run_times": {"this_property": ["r²SCAN single point with electric field gradients, 2 runs (10 atoms): 18 s (960 k-points) and 21 s (1,920 k-points) on 16 vCPUs (AMD EPYC).", "r²SCAN single point (10 atoms, 480 k-points): 50 s on 4 vCPUs (Intel Xeon).", "Together these used 14 vCPU-minutes."]}}